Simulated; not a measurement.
{"formula": "CdCr2Se4", "space_group": "Fd-3m", "property": "relaxed structure and ground state", "method": {"name": "OFR2", "program": "VASP 6.6.1", "in_general": "The crystal is relaxed with density functional theory in VASP, a plane-wave PAW code, using OFR2, a meta-GGA functional that takes the density's Laplacian in place of the orbitals' kinetic energy, with spin. DFT starts from a learned potential's guess (PET-MAD or PET-OMat) where that lies near the starting structure, and from the starting structure too where the guess goes far. A few collinear magnetic orders are tried wherever a moment survives, and the relaxation keeps the starting symmetry unless such an order lowers it. All this is at 0 K, for perfectly ordered crystals, without zero-point energy, spin–orbit coupling, a Hubbard U or long-range dispersion forces. VASP gives the energies, forces and stresses, and our own optimiser moves the atoms and the cell, with the stress corrected for the finite cutoff. In our tests 14 of 17 magnets with up to four atoms gave a result, for 4 to 38 core-hours each, and most larger ones hadn't after three hours on 16 CPUs. Its stress missed its energy's slope by enough to move the volumes of elemental H, Mn and Fe by 4 to 5%, and its forces on Zr were noisy by up to 0.08 eV/Å. Two elements that it doesn't take here converged in it to energies that seem too low by over 0.1 eV per atom, and a compound could do the same.", "caveats": ["In our tests this functional took one or more elements, which it isn't run on, to energies that seem too low by over 0.1 eV per atom. A compound could do the same."]}, "values": {"volume_Å3_per_atom": 21.93, "density_g_per_cm3": 5.76, "formation_energy_eV_per_atom": -0.687, "band_gap_eV": 0.63, "least_direct_gap_eV": 0.68, "magnetic_order": "ferromagnetic", "net_spin_moment_μB_per_formula_unit": 6.0, "largest_atomic_spin_moment_μB": 2.81}, "structure": {"origin_choice": 2, "cell": {"a": 10.708}, "sites": [["Cd", "8a", 0.125, 0.125, 0.125], ["Cr", "16d", 0.5, 0.5, 0.5], ["Se", "32e", 0.2649, 0.2649, 0.2649]], "relaxed_in": "OFR2", "starting_structure": "a measured one from the Crystallography Open Database", "before_relaxation": {"space_group": "Fd-3m", "origin_choice": 2, "cell": {"a": 10.74}, "sites": [["Cd", "8a", 0.125, 0.125, 0.125], ["Cr", "16d", 0.5, 0.5, 0.5], ["Se", "32e", 0.2644, 0.2644, 0.2644]]}}, "measured": ["Measured at an unlisted temperature: a = 10.740 Å (Raccah et al., Journal of Applied Physics, 1966; COD 9012053). The relaxed volume is 0.9% smaller. In the measured cell, the relaxed fractional coordinates put every atom within 0.01 Å of its measured place."], "notes_on_the_results": {"notes": ["Relaxed CdCr₂Se₄: space group Fd-3m, 14 atoms in the primitive cell, 21.93 Å³ per atom, 5.76 g/cm³", "Neighbours: Cd has 4 Se at 2.59 Å [CdSe₄ tetrahedron]. Cr has 6 Se at 2.53 Å [CrSe₆ octahedron, angles 83 to 97°]. Se has 3 Cr at 2.53 Å and 1 Cd at 2.59 Å. The shortest Cr–Cr distance is 3.79 Å.", "Formation energy: −0.687 eV per atom, from hcp Cd (space group P6_3/mmc), antiferromagnetic bcc Cr (space group Im-3m) and trigonal Se (space group P3_121).", "Magnetism: ferromagnetic, with a net moment of 6.00 μB per formula unit (μ₀M = 0.456 T). The moments within atomic spheres, whose radii are about 0.4 of each atom's shortest bond and so grow with it, are Cr 2.81, Se −0.06 μB.", "This is the lowest state found from six collinear starts. On the structure relaxed from parallel spins, rougher runs with fewer k-points give the states these energies in meV per Cr, by the share of Cr–Cr pairs that are opposed: parallel, 0; 1/4 at 3.79 Å and half at 6.56 Å, +11.5; 1/3 at 3.79 Å and 2/3 at 6.56 Å, +14.4; 2/3 at 3.79 Å and 1/3 at 6.56 Å, +39. With each relaxed and with the full k-points, the best other state lies 4.1 meV per Cr higher. The gap depends on that small lead: on the k-points of the final runs in OFR2, the opposed order at +4.1 meV per Cr has a gap about 0.5 eV wider than this one's. The list leaves out further states, from +48 up.", "Band gap (OFR2): 0.63 eV, from the top of the valence bands at a point near k = (0.24, 0.24, 0.05) in the majority spin to the bottom of the conduction bands at Γ in the other. At their nearest, the two edges' k-points lie 0.20 Å⁻¹ apart. The least direct gap within one spin is 0.68 eV, at Γ. Here k is in the reciprocal axes of the conventional cell."]}, "run_times": {"this_calculation": ["VASP, OFR2 single point, 6 runs (14 atoms): from 2.4 min (3×3×3 k-mesh, light settings) to 52 min (4×4×4 k-mesh, spin-polarised) on 4 vCPUs, summing to 70 min.", "VASP, OFR2 single point, 4 runs (28 atoms, 32 k-points, spin-polarised): from 8.1 min (light settings) to 94 min on 16 vCPUs, summing to 2.1 h.", "The learned potential PET-OMat, finite-difference Hessian to precondition DFT's relaxation, 2 runs: 12 s (28 atoms) and 13 s (14 atoms) on 4 vCPUs.", "VASP, OFR2 relaxation (14 atoms, 3×3×3 k-mesh, spin-polarised, 3 steps): 6.8 min on 16 vCPUs (Intel Xeon).", "VASP, OFR2 relaxation (28 atoms, 32 k-points, spin-polarised, 4 steps): 87 min on 32 vCPUs (AMD EPYC).", "VASP, OFR2 single point with band energies (14 atoms, 4×4×4 k-mesh, bands at 41 k-points, spin-polarised): 8.2 min on 16 vCPUs (AMD EPYC).", "Together these used 89 vCPU-hours."]}}